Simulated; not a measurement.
{"formula": "AsSe2", "space_group": "C2", "property": "second-order optical susceptibility", "method": {"name": "r²SCAN perturbation theory to third order, for the electrons at low frequency with the ions held, on the structure from r²SCAN+rVV10", "program": "The DFT code, with our own scripts for the figures over directions", "known_error": "In our tests on CdTe, ZnGeP₂, GaAs and ZnO, whose gaps in r²SCAN are under 1.5 eV, the largest entries were 1.2, 1.2, 1.35 and 3.2 times those measured with infrared light (ZnO's by Zu et al., arXiv:2304.14532), and a smaller entry was far rougher."}, "notes": ["The response has local fields but no excitons, and keeps r²SCAN's own gap, which is about 1.5 eV on its k-mesh, though a mesh can miss the band edges.", "d is half of χ⁽²⁾, in Voigt's notation with x along a, y along b and z normal to both. Symmetry, and Kleinman's at low frequency, gives the entries that aren't listed, and all change sign in the inverted crystal.", "A powder's d is Kurtz and Perry's root mean square over orientations, which ignores phase matching. The largest d is a size, without its sign.", "The remaining notes are on the crystal's structure and ground state.", "The gap in r²SCAN+rVV10 is typically 20 to 30% too narrow, by our tests."], "structure": {"cell": {"a": 15.449, "b": 4.167, "c": 11.925, "beta": 124.1}, "sites": [["As", "4c", 0.1322, 0, 0.4403], ["As", "4c", 0.1841, 0.9133, 0.059], ["Se", "4c", 0.0333, 0.2789, 0.932], ["Se", "4c", 0.0916, 0.3678, 0.5662], ["Se", "4c", 0.168, 0.7924, 0.8515], ["Se", "4c", 0.2039, 0.3793, 0.3512]], "relaxed_in": "r²SCAN+rVV10", "starting_structure": "a calculated one from the Alexandria database"}, "values": {"powder_d_pm_per_V": 95.3, "largest_d_with_pump_and_harmonic_polarised_alike_pm_per_V": 227, "light_polarised_for_that_d": "along b", "d_pm_per_V": {"d22": -227, "d16": 42.8, "d14": -9.17, "d23": -5.12}, "refractive_indices_for_light_polarised": {"at θ = 1° from z and φ = 0° from x": 2.629, "along b": 3.274, "along a": 3.539}, "miller_ratio_pm_per_V": 0.129}, "ground_state": {"method": "r²SCAN+rVV10", "program": "dft", "energy_above_hull_meV_per_atom": 15, "magnetic_order": "none"}, "notes_on_the_results": {"notes": ["Miller's ratio is the powder's d over the cube of the mean linear susceptibility. The run bounds its own numerical error at 1.01 pm/V in an entry of d."]}, "run_times": {"this_property": ["r²SCAN DFPT Raman tensors and χ⁽²⁾ with their ground state (12 atoms, 72 k-points, 484-point k-mesh for the density and further k-points of its own for the field's response): 7.6 min on 16 vCPUs (AMD EPYC)."]}}